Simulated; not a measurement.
{"formula": "Fe3B4", "space_group": "Immm", "property": "surface energy and work function", "of": {"face": "(0 0 1)", "termination": "Fe, with B at 0.47 Å beneath it as cut"}, "method": {"name": "r²SCAN on a slab", "program": "dft", "known_error": "In our r²SCAN tests on four faces of Fe and Ni, work functions were 0.25 to 1.0 eV too low, and Fe's mean surface energy matched measurement; other magnets' are untested."}, "notes": ["The slab was started in the crystal's magnetic order, and no other was tried at the face.", "The surface stress is rough: in our test on one face of a metal, it went from 0.8 to 1.9 N/m with the mesh and the thickness.", "The moments are sizes, for each element's outermost atoms, however deep those lie. Each is within a sphere whose radius is about 0.4 of its atom's shortest bond, so a change in that bond at the face changes the value by that alone.", "The cut breaks 46.8 Fe–Fe (2.66 Å) and 23.4 Fe–B (2.14 Å) bonds per nm², for the two new faces together.", "The slab is bare and stoichiometric. A learned potential (PET-OMat) chose its cut and starting positions, from which r²SCAN relaxed it. A reconstruction may have been missed, and no other thickness was tried.", "The remaining notes are on the crystal's structure and ground state.", "r²SCAN puts the magnetic metals Cr, Fe and Co too low in energy beside many of their compounds, so one that has been made can seem unstable, most of all where that element is among its competing phases.", "r²SCAN can give a metal moments that are too large, or that the real one lacks, and can choose the wrong order."], "values": {"surface_energy_J_per_m2": 2.19, "work_function_eV": 4.13, "tensile_surface_stress_averaged_over_directions_N_per_m": 2.5, "outer_atoms_move_out_from_slab_middle_A": {"Fe": -0.05}, "moment_within_spheres_of_topmost_atoms_μB": {"Fe": 1.93}, "their_moment_within_spheres_in_the_crystal_μB": {"Fe": 1.54}}, "structure": {"cell": {"a": 2.909, "b": 2.94, "c": 12.666}, "sites": [["Fe", "2a", 0, 0, 0], ["Fe", "4j", 0.5, 0, 0.316], ["B", "4i", 0, 0, 0.4323], ["B", "4j", 0.5, 0, 0.147]], "relaxed_in": "r²SCAN", "starting_structure": "a calculated one from the Alexandria database", "slab": {"atoms": 14, "thickness_A": 12.7, "surface_cell": {"a": 2.91, "b": 2.94, "gamma": 90.0}}}, "ground_state": {"method": "r²SCAN", "program": "dft", "energy_above_hull_meV_per_atom": 72, "magnetic_order": "antiferromagnetic"}, "run_times": {"this_property": ["The learned potential PET-OMat, first guess at the structure, which DFT may not use (14 atoms): 10 s on 4 vCPUs (Intel Xeon).", "The learned potential PET-OMat, screening and relaxations of candidate slabs, 4 runs: from 22 s (at most 96 atoms, 1 face) to 3.2 min (at most 96 atoms, 12 faces) on 16 vCPUs, summing to 6.2 min.", "r²SCAN relaxation in a fixed cell, 4 runs (spin-polarised, cell with vacuum): from 19 s (14 atoms, 169 k-points, 4 steps) to 3.2 min (84 atoms, 27 k-points, 6 steps) on 16 vCPUs (AMD EPYC), summing to 7.9 min.", "r²SCAN single point, 7 runs (spin-polarised): from 20 s (14 atoms, 2,166 k-points) to 4.8 min (84 atoms, 70 k-points, cell with vacuum) on 16 vCPUs, summing to 12 min.", "Together these used 7.1 vCPU-hours.", "These runs were for 4 cuts of its faces together."]}}